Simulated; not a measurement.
{"formula": "Zr4NiGa", "space_group": "I422", "property": "optical response and colour of a metal", "method": {"name": "r²SCAN", "program": "dft", "known_error": "In our tests on 21 metals, its reflectance near 633 nm missed the measured one by 4 percentage points in the median, but by 19 to 28 in copper, TiN and AuAl₂, and in an earlier test by 38 in VN."}, "notes": ["The spectrum is that of independent particles, without local fields or spin–orbit coupling. The free electrons' damping isn't calculated, but taken as 0.1 eV. The transitions between bands are smeared by 0.1 eV, and their lifetimes, which would smooth peaks and dips, are left out.", "A reflectance is a flat surface's at normal incidence, and the colour is that of its mirror reflection in daylight. They and ε are means over polarisations. The film is free-standing and has that mean ε, and the sunlight is AM1.5G. The sphere is far smaller than the wavelength, and a value for a range is a mean over photon energy.", "The lowest plasmon is taken as the first energy at which ε₁ rises through zero with an ε₂ under 2, or under 5 if that zero is sharp. The strongest peak of energy loss can lie far higher. Over 8 eV ε₁ often grazes zero, so the plasmon can be many eV wide, and another zero could have counted. Its energy hasn't been tested against measurement."], "caution": "The crystal's structure or ground state is in some doubt; see the notes after the results.", "values": {"unscreened_plasma_energy_of_free_electrons_eV": 2.86, "least_unscreened_plasma_energy_over_polarisations_eV": 2.46, "polarisation_of_plasmon_and_onset": "along c", "lowest_plasmon_eV": 16.78, "interband_onset_eV": null, "reflectance_percent": {"450 nm": 56, "550 nm": 56, "633 nm": 57, "650 nm": 58}, "permittivity_at_633_nm": {"ε1": -5.3, "ε2": 17}, "interband_ε2": {"0.5 eV": 144, "0.75 eV": 73, "1 eV": 46, "1.25 eV": 39, "1.5 eV": 27, "2 eV": 17, "3 eV": 13, "5 eV": 8.8}, "plasmonic_quality_−ε1/ε2_at_633_nm": 0.31, "colour_CIELAB": {"L*": 79, "a*": 0, "b*": 0, "C*": 1}, "sunlight_absorbed_by_an_opaque_piece_percent": 36, "daylight_through_a_10_nm_film_percent": 25, "width_of_hyperbolic_range_eV": 0.0, "absorption_of_a_small_sphere_in_water_um2_per_um3": {"400 to 700 nm": 16, "700 to 1350 nm": 4.4}, "mean_interband_ε2_from_800_to_2500_nm": 58}, "structure": {"cell": {"a": 6.713, "c": 5.14}, "sites": [["Zr", "8j", 0.3421, 0.8421, 0.25], ["Ni", "2a", 0, 0, 0], ["Ga", "2b", 0, 0, 0.5]], "relaxed_in": "r²SCAN", "starting_structure": "a calculated one from the Alexandria database"}, "ground_state": {"method": "r²SCAN", "program": "dft", "energy_above_hull_meV_per_atom": 41, "magnetic_order": "none"}, "notes_on_the_results": {"notes": ["The free electrons' plasma energy is 2.86 eV (2.5 across c and 3.5 along c). The plasmon is given for light polarised along c, where the crystal conducts best. With the transitions between bands, the lowest plasmon lies at 16.78 eV, where that polarisation's ε₁ rises through zero and ε₂, with the free electrons' part, is 0.40.", "For light polarised along c, the ε₂ of the transitions between bands is already over 1 at 0.3 eV, the lowest energy that is looked at, so no onset is given. A clear window, in which it stays under 1 just above the plasmon, is looked for only where the plasmon lies under 5 eV.", "At 633 nm, by axis, ε is −1.3 + 15i across c and −13 + 20i along c. Depending on the polarisation, it reflects 51% across c and 69% along c, a contrast of 18 points.", "The absorption of a small sphere of it in water has no strong, clear peak between 0.5 and 5 eV, but rises to 58 μm² per μm³ by 5 eV. The sphere's plasmon needs ε₁ near −3.5 and a small ε₂.", "From 6.87 eV to 7.20 eV, ε₁ is negative for one polarisation and positive for another, and that is the widest of several such stretches. But to count as hyperbolic it has to be larger in size than ε₂ in both, and no such range is 0.05 eV wide. Within that stretch it comes nearest at 7.00 eV, where ε is 0.35 + 5.3i across c and −1.8 + 3.2i along c.", "The remaining notes are on the crystal's structure and ground state.", "Another structure of this formula, one from Alexandria in space group P4/mcc, lies 13 meV per atom below the crystal."]}, "run_times": {"this_property": ["r²SCAN single point with independent-particle optics (6 atoms, 500 k-points, 250-point k-mesh for the optics, 100 bands, k·p interpolation between the k-points): 53 s on 4 vCPUs (AMD EPYC)."]}}